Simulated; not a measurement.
{"what": "The least recoil energy that knocks Br off a surface, as in sputtering and in the ion step of plasma atomic layer etching", "surface": "bare Cu(110), then modified (added Br: 6 in the cell, or 8.4 per nm²)", "kick": "It's given to the Br atom, along the outward normal.", "series": "Other records change the material, its ending, the modifier, its coverage, the kicked atoms or the angle.", "method": "Born–Oppenheimer molecular dynamics in plane-wave PAW DFT, with r²SCAN in VASP, a cutoff of 400 eV and no dipole correction. It has a shifted 2×2 mesh, Gaussian smearing of 0.2 eV, whose free energy it follows, and the PAW files Br and Cu.", "search": "The kicked atoms are given one common velocity, and the rest start still, at 0 K. Velocity Verlet moves them on VASP's forces, with no thermostat and a time step that keeps each move under about 0.1 Å. As bonds stretch, the electrons are solved again from spin-polarised starts, and a lower state is taken. A trial near the threshold then goes back to about where that state became the lower. The energy that it still gains is added to the outward motion of the kicked atoms and their ligands. A trial ends once the leading atom has turned back, or has come clear, with whatever it carries, by 2.5 Å more than the covalent radii's sum and at least 4 Å, or by 0.8 Å less once it's over the whole slab and pulled by under 0.2 eV/Å. One that does neither in 1.6 ps or 700 steps, or that nears the slab's next image, counts as not leaving. One that is clear counts as leaving if it has energy to spare. That is its kinetic energy along the normal, less the binding that remains and the numerical drift of the total energy, of which a hot molecule, or one with atoms that weren't kicked, is charged only its rise's share. The binding comes from the slab and the fragment calculated apart, each neutral and as it stands. Kicks are tried until one that takes it off and one that doesn't lie within 6%. That assumes that a stronger kick never does less, which can fail where the atom runs into others or can take them with it. Where that seemed likely, a weaker kick was tried too.", "limits": "This is one site and one direction, and counts only the first flight. What leaves is taken to be neutral, and the electrons stay in their lowest state that was found. Their total spin is free to change, which a real flight may be too quick for, and would then cost more. There are no vibrations, which would spread the threshold, and no spin–orbit coupling, which would lower it for a heavy open-shell atom. It isn't the ion energy at which sputtering begins, since an ion passes on only part of its energy, and that has to be turned outwards.", "check_against_measurements": "Three thresholds in r²SCAN were checked against electron-beam damage. A threshold's largest part is the energy to free an atom, which was checked by 24 elements' cohesive energies, without zero-point or spin–orbit terms. In r²SCAN those are a mean of 0.36 eV (6%) off, and the differences between elements 0.51 eV (25%), of which 94% have the right sign. The three thresholds meet the marks that were set beforehand, but those differences miss theirs, of 20%, so a comparison between elemental solids is rough. Its bonds to other elements weren't checked.", "slab": "Cu₆₄Br₆, over 72 Å². The slab was cut from the bulk crystal, with 8 atomic layers. The lowest 3 are held at the bulk's places. The modified layer is the lowest, in r²SCAN+rVV10 in our DFT code, of those that learned potentials proposed after 7,754 trial structures. A plasma leaves a layer that is less ordered, and often thicker. Its lattice is r²SCAN+rVV10's, from our DFT code. Its free atoms were relaxed in r²SCAN in VASP, to a largest force of 0.02 eV/Å.", "threshold_in_r²SCAN": {"eV": 3.14, "between_eV": [2.992, 3.157], "found": "where the spare energy vanishes, by interpolation", "the_Br_leaves_just_above_it_as": "Br", "ratio_to_the_frozen_removal_energy": 1.12}, "doubts": ["Some of these results are doubtful; see the notes after them."], "the_kicked_atoms": {"about": "In r²SCAN, before the kick. Bonds are judged by distance, up to 1.25 times the covalent radii's sum, but none is counted between a compound's cations, and only one for an H on a non-metal. Bader's charges scatter by about 0.1 e between like atoms.", "kicked_mass_Da": 79.9, "depth_of_the_Br_under_the_highest_atom_Å": 0.16, "bonds_to_the_rest_Å": {"Br–Cu": [2.47, 2.47, 2.84, 2.93, 2.93]}, "Bader_charges_e": {"the_kicked_Br": -0.43, "mean_of_the_atoms_that_hold_it": {"Cu": 0.21}}}, "frozen_removal_energy": {"about": "The energy to take the kicked atoms far away with every atom frozen, theirs and the slab's, as single points on the r²SCAN structure. The slab and the free atoms are each neutral, and each the lowest that a few starting spins led to. The other methods start from r²SCAN's electronic states, and only rVV10 has long-range dispersion. Nothing relaxes, so it's more than a desorption energy.", "eV": {"r²SCAN": 2.81, "r²SCAN+rVV10": 3.08, "PBEsol": 3.07, "RPBE": 1.98}, "the_methods": "agree that it costs energy", "spread_eV": 1.09, "spread_%_of_r²SCAN's": 38.9, "moments_in_r²SCAN_μB": {"free Br": 1, "the slab that is left": 0.0}}, "trials_in_r²SCAN": [{"kick_eV": 2.992, "outcome": "Br comes clear, but would fall back", "after_fs": 238, "steps_calculated": 48, "highest_rise_Å": 3.42, "kinetic_energy_along_the_normal_eV": 0.18, "binding_that_remains_eV": 0.45, "spare_eV": -0.18, "gained_by_changes_of_spin_state_eV": 0.02, "drift_of_the_total_energy_%_of_the_kick": -2.9}, {"kick_eV": 3.157, "outcome": "Br leaves", "after_fs": 221, "steps_calculated": 46, "highest_rise_Å": 3.54, "binding_that_remains_eV": 0.41, "spare_eV": 0.02, "drift_of_the_total_energy_%_of_the_kick": -3.6}, {"kick_eV": 3.331, "outcome": "Br leaves", "after_fs": 222, "steps_calculated": 48, "highest_rise_Å": 3.78, "binding_that_remains_eV": 0.42, "spare_eV": 0.2, "gained_by_changes_of_spin_state_eV": 0.05, "drift_of_the_total_energy_%_of_the_kick": -4.6}, {"kick_eV": 4.234, "outcome": "Br leaves", "after_fs": 148, "steps_calculated": 41, "highest_rise_Å": 3.56, "kinetic_energy_along_the_normal_eV": 1.51, "binding_that_remains_eV": 0.49, "spare_eV": 1.15, "gained_by_changes_of_spin_state_eV": 0.02, "drift_of_the_total_energy_%_of_the_kick": -2.9}], "the_slowest_flight_that_left": {"about": "In r²SCAN, after the kick of 3.157 eV. The rise, the kinetic energy and the pull are along the normal, for the centre of mass of the kicked atoms with any ligands that hung on them, less any that have broken away. Their moment is that within the PAW spheres, which hold only part of it.", "columns": ["fs", "rise_Å", "kinetic_energy_eV", "the_cell's_potential_energy_eV", "pull_back_eV_per_Å", "moment_μB"], "rows": [[21.55, 0.58, 2.7, 0.43, 1.24, 0.0], [39.99, 1.02, 2.14, 0.92, 1.25, 0.0], [65.42, 1.56, 1.53, 1.43, 1.04, 0.0], [95.85, 2.09, 1.04, 1.89, 0.8, 0.0], [125.35, 2.51, 0.73, 2.19, 0.59, 0.0], [167.2, 3.02, 0.49, 2.44, 0.36, 0.0], [221.01, 3.54, 2.51, 0.16, 0.0]], "hardest_pull_eV_per_Å": 1.27, "at_a_rise_of_Å": 0.76, "as_Br_comes_clear": {"angle_from_the_normal_deg": 4, "kinetic_energy_of_its_sideways_motion_eV": 0.0, "kinetic_energy_of_the_slab_eV": 0.21, "largest_move_of_an_atom_of_the_slab_Å": 0.5}}, "least_energy_of_a_particle_that_could_give_the_kick": {"about": "By the kinematics of one elastic head-on collision, from the r²SCAN threshold. They hold only for one direct hit from behind the atom, as by an electron that has crossed a thin foil, and aren't thresholds for a plasma's ions.", "an_ion_eV": {"He": 17.3, "Ne": 4.88, "Ar": 3.53, "Kr": 3.14, "Xe": 3.34}, "an_electron_keV": 104.0}, "tests_of_the_method": {"The frozen removal energy in r²SCAN on a Γ-centred 3×5 mesh": {"eV": 2.81, "difference_eV": 0.0, "difference_%": -0.1}}, "structure": {"about": "In Å, with atoms counted from 0.", "cell": [[10.07, 0.0, 0.0], [0.0, 7.121, 0.0], [0.0, 0.0, 24.5]], "symbols": ["Cu", "Cu", "Cu", "Cu", "Cu", "Cu", "Cu", "Cu", "Cu", "Cu", "Cu", "Cu", "Cu", "Cu", "Cu", "Cu", "Cu", "Cu", "Cu", "Cu", "Cu", "Cu", "Cu", "Cu", "Cu", "Cu", "Cu", "Cu", "Cu", "Cu", "Cu", "Cu", "Cu", "Cu", "Cu", "Cu", "Cu", "Cu", "Cu", "Cu", "Cu", "Cu", "Cu", "Cu", "Cu", "Cu", "Cu", "Cu", "Cu", "Cu", "Cu", "Cu", "Cu", "Cu", "Cu", "Cu", "Cu", "Cu", "Cu", "Cu", "Cu", "Cu", "Cu", "Cu", "Br", "Br", "Br", "Br", "Br", "Br"], "positions": [[1.259, 1.78, 2.0], [1.259, 5.34, 2.0], [3.776, 1.78, 2.0], [3.776, 5.34, 2.0], [6.294, 1.78, 2.0], [6.294, 5.34, 2.0], [8.811, 1.78, 2.0], [8.811, 5.34, 2.0], [2.518, 3.56, 3.259], [2.518, 0.0, 3.259], [5.035, 3.56, 3.259], [5.035, 0.0, 3.259], [7.552, 3.56, 3.259], [7.552, 0.0, 3.259], [0.0, 3.56, 3.259], [0.0, 0.0, 3.259], [3.776, 5.34, 4.518], [3.776, 1.78, 4.518], [6.294, 5.34, 4.518], [6.294, 1.78, 4.518], [8.811, 5.34, 4.518], [8.811, 1.78, 4.518], [1.259, 5.34, 4.518], [1.259, 1.78, 4.518], [5.035, 0.001, 5.805], [5.035, 3.56, 5.805], [7.552, 0.0, 5.803], [7.552, 3.56, 5.803], [0.0, -0.001, 5.805], [0.0, 3.561, 5.805], [2.517, 0.0, 5.802], [2.517, 3.56, 5.802], [6.292, 1.78, 7.074], [6.294, 5.34, 7.077], [8.81, 1.78, 7.075], [8.813, 5.34, 7.073], [1.259, 1.78, 7.077], [1.257, 5.34, 7.074], [3.778, 1.78, 7.073], [3.775, 5.34, 7.074], [7.553, 3.562, 8.36], [7.553, -0.002, 8.359], [0.0, 3.548, 8.37], [0.0, 0.013, 8.37], [2.517, 3.558, 8.359], [2.517, 0.002, 8.359], [5.035, 3.573, 8.37], [5.035, -0.013, 8.37], [8.821, 5.34, 9.588], [8.811, 1.78, 9.626], [1.251, 5.341, 9.58], [1.258, 1.78, 9.634], [3.777, 5.34, 9.625], [3.786, 1.78, 9.587], [6.293, 5.34, 9.634], [6.286, 1.78, 9.58], [-0.001, -0.015, 10.916], [-0.001, 3.575, 10.916], [2.523, -0.004, 10.88], [2.523, 3.564, 10.88], [5.034, 0.014, 10.916], [5.034, 3.545, 10.916], [7.558, 0.004, 10.882], [7.558, 3.556, 10.882], [-1.758, 1.78, 12.425], [3.278, 5.34, 12.424], [4.94, 1.78, 12.582], [6.609, -1.781, 12.373], [1.573, 1.781, 12.373], [-0.093, 5.341, 12.581]], "held_atoms": [0, 1, 2, 3, 4, 5, 6, 7, 8, 9, 10, 11, 12, 13, 14, 15, 16, 17, 18, 19, 20, 21, 22, 23], "kicked_atoms": [64], "direction_of_the_kick": [0, 0, 1], "moves_of_over_0.2_Å_by_the_end_of_the_trial_at_3.157_eV": {"Cu 62": [0.0, 0.17, 0.17], "Cu 63": [0.0, -0.17, 0.17], "Br 64": [-0.09, 0.0, 3.54], "Br 66": [0.35, 0.0, 0.06], "Br 68": [-0.49, 0.0, 0.09]}}, "notes_on_the_results": {"doubts": ["At 2.992 eV much binding remained where the trajectory stopped, 0.45 eV (15% of the kick). That usually means that the fragment still shares charge with the slab, which r²SCAN exaggerates. Any further loss to the slab is neglected."]}, "run_times": ["r²SCAN relaxation in VASP (70 atoms): 1,675 s on 32 vCPUs (AMD EPYC).", "single point in VASP (r²SCAN), 8 runs (69 to 70 atoms): 265 to 1,466 s each on 32 vCPUs (AMD EPYC, Intel Xeon).", "single points of a free atom or molecule in VASP, in several spin states (r²SCAN) (1 atoms): 54 s on 16 vCPUs (AMD EPYC).", "a leg of a r²SCAN trajectory in VASP, 9 runs (70 atoms): 1,909 to 6,272 s each on 32 vCPUs (AMD EPYC, Intel Xeon).", "single points in VASP (r²SCAN, r²SCAN+rVV10, PBEsol, RPBE), 2 runs (69 to 70 atoms): 498 to 548 s each on 32 vCPUs (AMD EPYC, Intel Xeon).", "single points of a free atom or molecule in VASP, in several spin states (r²SCAN, r²SCAN+rVV10, PBEsol, RPBE) (1 atoms): 83 s on 16 vCPUs (AMD EPYC).", "r²SCAN single point in VASP, with Bader's charges by critic2 (70 atoms): 351 s on 32 vCPUs (AMD EPYC)."]}